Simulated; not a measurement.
{"formula": "KRuO4", "space_group": "I4_1/a", "property": "orbital make-up of the electronic states", "method": {"name": "r²SCAN, with Löwdin's projections of the states", "program": "our DFT code", "known_error": "In our tests on 61 crystals, our DFT code and VASP agreed within 0.05 eV on a centre and 1 point on a share nine times in ten, but another choice of orbitals often changes a share by 10 to 60% of itself, and typically moves a centre by 0.1 eV, or by 0.3 for an early metal's d and 0.7 for a metal's p."}, "notes": ["Our DFT code projects the states on free atoms' orbitals, made orthogonal by Löwdin's method, and our own script averages over energy, so counts and shares are approximate.", "A shell's centre is the mean energy of the middle 80% of its filled states, over all its element's atoms, and its marks are the means around their 10% and 90% points. Its count includes its share of the bonds, so a formally empty shell has one too.", "What a shell has below the lowest energy that is counted, as in the 2s bands of N, O and F, is left out, so its count can be short.", "Energies are from the valence-band top, and states are counted down to −12 eV, or −17 for K 3p. A shell may have gaps between its marks, so its centre is a mean and needn't be a level. Weight in a distant band can pull a mark far out, and the centre too.", "The shares of the highest filled and the lowest empty state are means over any states that are degenerate with them. Those within 0.3 eV can differ, since a flatter band nearby can outweigh that state.", "The rest of the states lies in shells that aren't named, such as most elements' outer s, or in no orbital, as between the atoms. Most metals' empty p shells aren't projected on, so their neighbours' counts and shares take in part of that weight.", "The remaining notes are on the crystal's structure and ground state.", "r²SCAN can choose the wrong magnetic order, or give one to a crystal that really has none."], "caution": "The crystal's structure or ground state is in some doubt; see the notes after the results.", "values": {"filled_shells": {"K 3p": {"electrons_per_atom": 6.0, "centre_eV": -12.55, "lower_mark_eV": -12.6, "upper_mark_eV": -12.5}, "Ru 4d": {"electrons_per_atom": 5.2, "centre_eV": -6.79, "lower_mark_eV": -7.2, "upper_mark_eV": -4.0}, "O 2p": {"electrons_per_atom": 4.7, "centre_eV": -4.03, "lower_mark_eV": -6.9, "upper_mark_eV": -2.4}}, "shares_within_0.3_eV_of_the_valence_band_top_percent": {"O 2p": 60, "Ru 4d": 36, "the rest": 4}, "shares_within_0.3_eV_of_the_conduction_band_bottom_percent": {"O 2p": 59, "Ru 4d": 37, "the rest": 4}, "shares_of_the_highest_filled_state_percent": {"O 2p": 61, "Ru 4d": 36, "the rest": 3}, "shares_of_the_lowest_empty_state_percent": {"O 2p": 58, "Ru 4d": 38, "the rest": 5}}, "structure": {"origin_choice": 2, "cell": {"a": 5.652, "c": 12.607}, "sites": [["K", "4a", 0, 0.25, 0.125], ["Ru", "4b", 0, 0.25, 0.625], ["O", "16f", 0.1227, 0.0248, 0.6991]], "relaxed_in": "r²SCAN", "starting_structure": "a measured one from the Crystallography Open Database"}, "ground_state": {"method": "r²SCAN", "program": "our DFT code", "energy_above_hull_meV_per_atom": 0, "magnetic_order": "antiferromagnetic"}, "notes_on_the_results": {"notes": ["The highest energy at which K 3p holds most of the states is −12.51 eV, and the next band begins 5.10 eV above that.", "The remaining notes are on the crystal's structure and ground state.", "Without a U, the gap in r²SCAN of a compound with moments on an open d shell can be several times too narrow.", "The ground state leaves out spin–orbit coupling, which is strong on Ru, and can change or remove the moments, and with them the order and any gap."]}, "run_times": {"this_property": ["Our DFT code, r²SCAN single point with density of states (12 atoms, 6×6×6 k-mesh, 11×11×11 k-mesh for the density of states, spin-polarised): 1.8 min on 16 vCPUs (AMD EPYC)."]}}